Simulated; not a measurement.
{"formula": "BaMnRuAs2", "space_group": "I-4m2", "property": "magnetocrystalline anisotropy and orbital moments", "method": {"name": "r²SCAN with spin–orbit coupling, in the projected form, by second variation, summed by tetrahedra", "program": "dft", "known_error": "On 20 ferromagnetic metals in our tests, given their measured structures and orders, it had the measured easy direction for 16 and the anisotropy constant within a factor of two for 10, but another order can reverse its sign. r²SCAN has no unique form for spins that can tilt. On 60 random magnets with small cells, in the DFT code but with smearing, older PAW data and coarser k-meshes, the spin–orbit part in its multicollinear form, which we trust less, differed from the projected form's by a median of 21%, and had the other sign for 6. In the projected form, second variation came within 10% of self-consistent runs for 56 of the 58 of those that had both."}, "notes": ["These values belong to the calculated collinear order, which may well not be the real one, and another order would have others.", "The anisotropy field is 2K/M, the magnetic hardness is √(K/μ₀M²), and the bound on the energy product is for a coercivity as large as that field.", "The anisotropy is for 0 K, and includes the dipolar energy. We haven't tested the orbital moments against measurements.", "The remaining notes are on the crystal's structure and ground state.", "r²SCAN can give a metal moments that are too large, or that the real one lacks, and can choose the wrong order."], "caution": "The crystal's structure or ground state is in some doubt; see the notes after the results.", "structure": {"cell": {"a": 3.999, "c": 13.432}, "sites": [["Ba", "2a", 0, 0, 0], ["Mn", "2c", 0, 0.5, 0.25], ["Ru", "2d", 0, 0.5, 0.75], ["As", "4e", 0, 0, 0.3571]], "relaxed_in": "r²SCAN", "starting_structure": "a calculated one from the Open Quantum Materials Database"}, "values": {"anisotropy_constant_MJ_per_m3": 0.38, "anisotropy_energy_meV_per_magnetic_atom": 0.26, "easy_axis": "c", "direction_is_clear_of_the_k_point_error": true, "anisotropy_field_T": 3.4, "magnetic_hardness_parameter": 2.49, "bound_on_the_energy_product_kJ_per_m3": 15, "spin_magnetisation_T": 0.28, "orbital_moments_μB": {"spins along c": {"Mn": 0.028, "Ru": 0.052, "As": 0.003}, "spins along a": {"Mn": 0.032, "Ru": 0.031, "As": 0.005}}}, "ground_state": {"method": "r²SCAN", "program": "dft", "energy_above_hull_meV_per_atom": 119, "magnetic_order": "ferromagnetic", "kind_of_order_is_decided_in_this_method": false}, "notes_on_the_results": {"notes": ["Spin–orbit coupling is added to the collinear state by second variation. In r²SCAN the spin moments within atomic spheres are Mn 3.30, Ru −0.43, As −0.09 μB. The magnetic atoms are taken to be those of Mn.", "The easy axis is c. Spins at right angles to it, along a, cost 0.255 meV per magnetic atom more, so K = 0.381 MJ/m³, to within about 0.012 from the k-points and how they are summed.", "In meV per magnetic atom, the energy along a less that along c is made of +0.269 from spin–orbit coupling in second variation with smearing, −0.007 from removing the smearing and −0.007 from the dipolar fields between the atoms (without a sample's shape). Half the change in each element's spin–orbit energy is Ba +0.055, Mn +0.268, Ru −0.225, As +0.158. That splits what two elements cause together equally between them, and would add up to the first part if second order were exact.", "Orbital moments are means over a site's atoms, projected on orthogonalised (Löwdin) atomic orbitals, in second variation, and positive where parallel to the atom's spin.", "The dipolar part is summed over the spin density of the run without spin–orbit coupling. It leaves out each atom's field on itself, taking an atom to be all the points that lie nearest to it. With touching spheres as the atoms, it would be −0.004 meV per magnetic atom, in place of −0.007.", "In its projected form, r²SCAN sees the spin density only along the direction that is being tested, so a tilt of the spins away from that direction has no exchange field.", "The finest k-mesh has 4,096 points. The directions' energies are summed on it by tetrahedra, which have no smearing but converge more slowly with the k-mesh. The density, the spin and orbital moments and the elements' shares have a Gaussian smearing of 0.1 eV. The PAW data and the cutoff, of 528 eV, are the defaults of the DFT code.", "The remaining notes are on the crystal's structure and ground state.", "The magnetic order is undecided, since the lowest states are too close to rank with confidence."]}, "run_times": {"this_property": ["r²SCAN single point (5 atoms, 512 k-points, spin-polarised): 54 s on 4 vCPUs (Intel Xeon).", "NumPy and SciPy, dipolar sum over the spin density: 5 s on 4 vCPUs (Intel Xeon).", "r²SCAN single point with force-theorem magnetic anisotropy, continued from the converged state, 2 runs (5 atoms, 512 k-points, spin-polarised): 1.9 min and 6.2 min (4,096-point k-mesh for the non-self-consistent bands) on 4 vCPUs (Intel Xeon).", "Together these used 37 vCPU-minutes."]}}